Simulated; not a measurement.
{"formula": "CuGeP2", "space_group": "I-42d", "property": "relaxed structure and formation energy", "method": {"name": "r²SCAN", "program": "dft", "known_error": "On compounds other than oxides and halides in our tests, it missed measured formation enthalpies by 0.06 eV per atom and volumes by 1.6% on average. Its competing phases and elements may have used any of our builds. Put on one zero, their energies agreed within 0.13 meV per atom in nine of ten, but about one magnetic run in fifty ended in another state."}, "notes": ["A learned potential took the relaxation's first steps, and DFT finished it. No distortion of lower symmetry was looked for, except any that an order of spins or orbitals brings, so the crystal may be unstable against one.", "The hull is built from a list of measured and predicted phases of these elements, in the same method. Most of those were relaxed by a learned potential and then loosely by DFT, which in a few left the potential's cell as it was.", "In our tests the cohesive energies of 22 transition metals missed by 0.4 eV per atom on average, and a compound carries its elements' errors in proportion.", "The states at the Fermi level are averaged over about 0.1 eV.", "The formation energy is relative to fcc Cu, diamond Ge and black P (measured enthalpies usually start from red P or else from white P, which lies higher).", "Our list of phases has no other structure of this formula, so none was compared."], "structure": {"cell": {"a": 5.318, "c": 10.509}, "sites": [["Cu", "4a", 0, 0, 0], ["Ge", "4b", 0, 0, 0.5], ["P", "8d", 0.2352, 0.25, 0.125]], "relaxed_in": "r²SCAN", "before_relaxation": {"source": "a calculated one from the Alexandria database", "space_group": "I-42d", "cell": {"a": 5.374, "c": 10.594}, "sites": [["Cu", "4a", 0, 0, 0], ["Ge", "4b", 0, 0, 0.5], ["P", "8d", 0.2346, 0.25, 0.125]]}}, "values": {"formation_energy_eV_per_atom": -0.083, "energy_above_hull_meV_per_atom": 60, "cohesive_energy_eV_per_atom": 3.72, "band_gap_eV": 0.0, "states_at_fermi_level_per_eV_per_atom": 0.55, "unenhanced_sommerfeld_coefficient_mJ_per_K2_per_mol_of_atoms": 1.29, "density_g_per_cm3": 4.43, "volume_Å3_per_atom": 18.58, "magnetic_order": "none", "dimensions_of_bonding": 3, "is_polar": false, "nearest_neighbours_Å": {"Cu–P": 2.25, "Ge–P": 2.34}, "neighbours": {"Cu": "4 P at 2.25 Å [CuP₄ tetrahedron]", "Ge": "4 P at 2.34 Å [GeP₄ tetrahedron]", "P": "2 Cu at 2.25 Å and 2 Ge at 2.34 Å"}, "shortest_distances_of_other_pairs_Å": {"Cu–Cu": 3.74, "Cu–Ge": 3.74, "Ge–Ge": 3.74}, "lowest_mixture_of_other_formulas": [{"formula": "CuGe2P3", "space_group": "Cc", "share_of_atoms": 0.75, "formation_energy_eV_per_atom": -0.142, "structure_is_from": "Alexandria"}, {"formula": "Cu2P", "space_group": "Fm-3m", "share_of_atoms": 0.125, "formation_energy_eV_per_atom": -0.123, "structure_is_from": "Alexandria"}, {"formula": "CuP2", "space_group": "P2_1/c", "share_of_atoms": 0.125, "formation_energy_eV_per_atom": -0.169, "structure_is_from": "the Materials Project"}], "energy_above_that_mixture_meV_per_atom": 60}, "notes_on_the_results": {"notes": ["Through its 4 P, Cu shares corners with 4 Cu (Cu–P–Cu 112°) and 8 Ge. Through its 4 P, Ge shares corners with 8 Cu and 4 Ge (Ge–P–Ge 106°).", "No lower state came from starting with parallel or opposed spins. The first, coarse run had moments, which died in the relaxation."]}, "run_times": {"relaxation_and_ground_state": ["The learned potential PET-MAD, first guess at the structure, which DFT may not use (8 atoms): 16 s on 4 vCPUs (AMD EPYC).", "r²SCAN single point, 7 runs (8 atoms): from 8 s (256 k-points, light settings) to 18 s (245 k-points, spin-polarised, light settings) on 4 vCPUs (AMD EPYC), summing to 91 s.", "r²SCAN single point, 4 runs (16 atoms, 128 k-points, spin-polarised, light settings): 13 to 15 s each on 16 vCPUs (AMD EPYC), summing to 56 s.", "r²SCAN relaxation, 3 runs (8 atoms): from 9 s (600 k-points, 4 steps) to 11 s (245 k-points, spin-polarised, 5 steps) on 16 vCPUs (AMD EPYC), summing to 31 s.", "r²SCAN single point with band energies (8 atoms, 288 k-points, bands at 153 k-points): 15 s on 4 vCPUs (AMD EPYC).", "Together these used 31 vCPU-minutes."]}}